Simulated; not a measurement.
{"material": "amorphous Si₅₉La₂₁Al₂₀ oxynitride with 58% N", "family": "silicate glasses and oxynitrides", "design": {"base": "Si", "second": "La", "second_percent": 21, "third": "Al", "third_percent": 20, "fourth": null, "fourth_percent": 0, "nitrogen": 58}, "nominal_atomic_percent": {"Al": 8.36, "La": 8.78, "N": 33.75, "O": 24.44, "Si": 24.67}, "method": "One cell of this glass, which learned potentials quenched from the melt and DFT then relaxed. One cell's values scatter about the glass's. Springs kept the hot anions from pairing. So fast a quench leaves more disorder than a real glass has, and the composition may really crystallise or unmix. VASP then calculated the cells in r²SCAN+rVV10 at one k-point, without spin. A cell counts as relaxed if no force is over 0.15 eV/Å. A learned potential proposes how the ions follow a strain or a field, and directions in which it slides are pinned. That can leave one cell's modulus a fifth too high. The moduli are Voigt's averages, an upper bound. Neighbours are counted within 1.32 times the cation's usual distance to its three nearest anions, and their means are over the cations. The mean bond length averages each kind of bond's median. The formation energy is from the elements' crystals and molecules, whose runs had their own cutoff and k-meshes, with no correction. The electrons' responses are plain r²SCAN's. The spectrum is of independent electrons on a finer mesh, with the empty bands raised by HSE06's shift. Tauc's line is fitted where α is 30,000 to 200,000 per cm, and no gap is given where it ends well below the cells' lowest transitions. The index is at 633 nm, from ε∞ in a finite field, with that spectrum's dispersion.", "check_against_measurements": {"summary": "Against measurements on dense films and bulk glasses of oxides and oxynitrides, this method's mean error, and its root-mean-square error in a change, were: density 1% low and 5% (45 cases); Young's modulus 18% low and 21% (29 cases); index 1% high and 3% (34 cases); dielectric constant κ 3% low and 37% (76 cases); Tauc gap 13% low and 23% (31 cases, and 1 with no value). Over amorphous materials of all sorts, they were 1% high and 2% for 50 bond lengths, and 1% high and 13% for 53 coordination numbers. No formation energy or thermal conductivity was compared.", "properties": {"density": {"bar": "met", "least_change_taken_as_resolved": "12%"}, "Young's modulus": {"bar": "missed, with an error in a change of 21% (23% among films), against a bar of 11% and 64% for predicting no change", "least_change_taken_as_resolved": "26%"}, "refractive index": {"bar": "missed, with an error in a change of 4.1% among films, against a bar of 3.5% and 19% for predicting no change", "least_change_taken_as_resolved": "7%"}, "dielectric constant κ": {"bar": "missed, with an error in a change of 37% (45% among films), against a bar of 15% and 90% for predicting no change", "least_change_taken_as_resolved": "45%"}, "Tauc gap": {"bar": "missed, with an error in a change of 23%, against a bar of 9% and 39% for predicting no change", "least_change_taken_as_resolved": "26%"}, "mean bond length": {"bar": "missed, with an error in a change of 2.7% among films, against a bar of 2% and 22% for predicting no change", "least_change_taken_as_resolved": "4%"}, "mean coordination number": {"bar": "missed, with an error in a change of 13% (15% among films), against a bar of 10% and 69% for predicting no change", "least_change_taken_as_resolved": "17%"}}}, "atoms_in_the_cell": {"Al": 9, "La": 8, "N": 33, "O": 24, "Si": 24}, "density_g_per_cm3": 3.886, "youngs_modulus_gpa": 160.183, "mean_coordination": 4.634, "mean_bond_length_angstrom": 1.999, "formation_energy_ev_per_atom": -2.083, "bulk_modulus_gpa": 108.611, "shear_modulus_gpa": 63.859, "failures": [], "structure_from_the_learned_potential": {"cubic_cell_side_angstrom": 10.719, "positions_angstrom": {"Al": [[0.569, 3.472, 10.587], [2.713, 8.633, 1.924], [5.148, 2.648, 7.359], [8.643, 7.651, 1.412], [9.626, 5.875, 6.304], [10.028, 7.625, 9.24], [0.485, 3.511, 4.702], [6.819, 1.893, 1.858], [0.228, 3.478, 7.518]], "La": [[10.228, 8.98, 6.242], [2.97, 5.2, 5.961], [7.356, 0.959, 5.975], [2.799, 4.552, 2.246], [5.945, 4.523, 0.096], [7.044, 7.561, 8.498], [3.493, 0.9, 4.625], [2.859, 1.159, 8.927]], "N": [[3.897, 9.362, 5.729], [0.846, 5.313, 0.293], [7.64, 5.517, 3.47], [2.9, 6.939, 0.932], [0.94, 10.59, 4.86], [7.401, 8.273, 2.533], [10.074, 6.812, 4.684], [5.454, 6.246, 1.887], [8.644, 1.987, 1.961], [1.62, 7.7, 5.978], [1.448, 2.036, 0.83], [8.971, 6.906, 10.52], [1.232, 8.412, 3.101], [9.825, 1.25, 10.153], [1.318, 3.309, 8.949], [1.034, 7.804, 9.718], [7.029, 2.163, 10.656], [2.758, 5.805, 8.928], [4.476, 8.858, 1.35], [6.196, 0.222, 2.109], [3.596, 3.451, 7.637], [5.177, 6.882, 9.914], [7.73, 5.608, 6.446], [8.435, 10.615, 3.92], [2.491, 10.546, 2.425], [7.687, 0.461, 8.437], [1.795, 9.941, 7.757], [5.848, 7.232, 4.711], [9.804, 0.631, 6.937], [5.083, 6.178, 7.177], [9.962, 9.455, 8.862], [10.552, 0.087, 2.133], [9.45, 3.913, 0.183]], "O": [[6.141, 3.436, 2.443], [5.091, 1.628, 5.955], [3.632, 2.282, 2.531], [10.174, 1.911, 4.352], [7.54, 2.843, 4.583], [6.017, 10.228, 10.239], [3.562, 8.16, 8.094], [7.288, 5.157, 9.055], [9.673, 6.33, 2.029], [2.086, 6.044, 3.888], [6.793, 3.162, 7.39], [5.187, 1.467, 8.729], [10.222, 4.365, 3.546], [5.563, 4.624, 4.911], [1.295, 10.406, 10.41], [3.963, 0.709, 0.454], [6.001, 9.891, 4.408], [0.925, 2.355, 6.266], [9.675, 6.997, 7.654], [9.28, 3.856, 7.791], [3.644, 3.785, 10.454], [0.333, 4.718, 6.191], [6.546, 8.893, 6.72], [2.19, 3.498, 4.328]], "Si": [[7.753, 4.4, 7.711], [9.385, 0.996, 3.067], [6.536, 0.924, 9.514], [2.882, 4.1, 9.01], [1.127, 7.261, 4.373], [9.866, 5.521, 0.49], [0.979, 9.379, 9.134], [1.027, 10.102, 3.215], [9.321, 0.333, 8.612], [5.165, 10.305, 0.917], [6.486, 6.851, 3.124], [6.77, 4.02, 3.869], [4.176, 6.726, 8.519], [6.122, 5.933, 5.85], [5.461, 8.769, 5.492], [0.102, 1.071, 5.688], [1.903, 6.509, 10.33], [2.852, 1.273, 1.571], [8.734, 2.359, 0.3], [0.323, 0.718, 0.581], [7.087, 9.901, 3.165], [2.726, 8.785, 6.792], [9.361, 5.71, 3.555], [4.606, 7.264, 0.78]]}}, "structure_relaxed_by_dft": {"cubic_cell_side_angstrom": 10.71, "positions_angstrom": {"Al": [[0.575, 3.471, 10.595], [2.718, 8.613, 1.937], [5.123, 2.636, 7.355], [8.661, 7.684, 1.426], [9.611, 5.87, 6.293], [10.02, 7.614, 9.228], [0.491, 3.511, 4.7], [6.809, 1.904, 1.861], [0.226, 3.454, 7.517]], "La": [[10.187, 8.97, 6.234], [2.943, 5.2, 5.978], [7.334, 0.954, 5.977], [2.844, 4.554, 2.264], [5.963, 4.525, 0.08], [7.051, 7.566, 8.487], [3.486, 0.864, 4.62], [2.84, 1.17, 8.935]], "N": [[3.897, 9.347, 5.721], [0.847, 5.315, 0.292], [7.636, 5.511, 3.463], [2.906, 6.934, 0.935], [0.941, 10.575, 4.848], [7.401, 8.276, 2.547], [10.07, 6.801, 4.681], [5.457, 6.234, 1.881], [8.636, 1.999, 1.957], [1.612, 7.687, 5.985], [1.454, 2.017, 0.811], [8.957, 6.912, 10.516], [1.222, 8.395, 3.095], [9.804, 1.242, 10.142], [1.318, 3.315, 8.952], [1.033, 7.798, 9.697], [7.019, 2.151, 10.643], [2.762, 5.809, 8.926], [4.476, 8.852, 1.36], [6.2, 0.227, 2.103], [3.582, 3.448, 7.644], [5.183, 6.888, 9.907], [7.723, 5.589, 6.432], [8.432, 10.619, 3.931], [2.481, 10.526, 2.414], [7.677, 0.459, 8.418], [1.799, 9.946, 7.739], [5.845, 7.227, 4.707], [9.793, 0.635, 6.926], [5.082, 6.17, 7.175], [9.946, 9.44, 8.832], [10.526, 0.081, 2.123], [9.443, 3.911, 0.187]], "O": [[6.127, 3.444, 2.441], [5.061, 1.622, 5.952], [3.622, 2.271, 2.53], [10.177, 1.915, 4.344], [7.534, 2.841, 4.58], [6.021, 10.205, 10.227], [3.564, 8.157, 8.086], [7.302, 5.148, 9.045], [9.669, 6.331, 2.031], [2.101, 6.045, 3.896], [6.76, 3.159, 7.389], [5.169, 1.451, 8.719], [10.222, 4.358, 3.538], [5.548, 4.626, 4.895], [1.281, 10.394, 10.384], [3.968, 0.703, 0.45], [5.985, 9.894, 4.396], [0.936, 2.345, 6.265], [9.646, 6.986, 7.649], [9.262, 3.812, 7.777], [3.644, 3.794, 10.46], [0.318, 4.704, 6.19], [6.576, 8.893, 6.693], [2.205, 3.508, 4.341]], "Si": [[7.746, 4.385, 7.692], [9.373, 1.012, 3.066], [6.525, 0.916, 9.5], [2.876, 4.108, 9.017], [1.126, 7.258, 4.374], [9.859, 5.522, 0.488], [0.977, 9.369, 9.108], [1.012, 10.085, 3.202], [9.308, 0.332, 8.596], [5.171, 10.291, 0.919], [6.48, 6.85, 3.118], [6.768, 4.025, 3.863], [4.181, 6.724, 8.517], [6.114, 5.93, 5.846], [5.464, 8.764, 5.48], [0.109, 1.063, 5.681], [1.905, 6.513, 10.327], [2.846, 1.261, 1.563], [8.722, 2.36, 0.295], [0.314, 0.71, 0.576], [7.088, 9.904, 3.167], [2.72, 8.779, 6.788], [9.356, 5.702, 3.55], [4.61, 7.261, 0.781]]}}, "run_times": ["melt and quench on the learned potential PET-MAD-S 1.6 (with VASP's single points, to correct its pressure), 6 runs (98 to 103 atoms): 7,233 to 7,783 s each on 4 vCPUs (AMD EPYC).", "r²SCAN+rVV10 relaxation in VASP, 6 runs (98 to 103 atoms): 190 to 671 s each on 16 vCPUs (AMD EPYC, Intel Xeon).", "r²SCAN response to a field in VASP, 4 runs (98 to 103 atoms): 1,289 to 1,540 s each on 16 vCPUs (AMD EPYC, Intel Xeon).", "r²SCAN+rVV10 force constants in VASP, 4 runs (98 to 103 atoms): 494 to 725 s each on 16 vCPUs (AMD EPYC, Intel Xeon).", "r²SCAN+rVV10 elastic constants in VASP, 6 runs (98 to 103 atoms): 824 to 974 s each on 16 vCPUs (AMD EPYC, Intel Xeon).", "HSE06 levels in VASP, 4 runs (98 to 103 atoms): 134 to 246 s each on 16 vCPUs (AMD EPYC, Intel Xeon).", "r²SCAN optical spectrum in VASP, 4 runs (98 to 103 atoms): 504 to 797 s each on 16 vCPUs (AMD EPYC, Intel Xeon).", "r²SCAN response to a field in VASP (again, by damped steps, as the Born charges had missed their sum rule) (98 atoms): 1,672 s on 16 vCPUs (Intel Xeon)."]}